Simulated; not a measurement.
{"formula": "KFeCrS3", "space_group": "P2_1/m", "property": "plasma frequency and Fermi velocity", "method": {"name": "r²SCAN", "program": "The DFT code and BoltzTraP2 26.3.1", "known_error": "In our tests on 28 metals, its plasma frequencies missed the measured ones by 13% in the median and were mostly too high, most of all in the magnets Fe and FeSn, at 1.7 and 2.6 times the measured."}, "notes": ["BoltzTraP2 interpolated the bands from 4617 irreducible k-points. The sums over the Fermi surface are at 300 K, without spin–orbit coupling. The plasma frequency is Drude's, unscreened. All electrons are taken to have one mean free path λ, which isn't calculated. Correlations that make electrons heavier are left out.", "These are the figures of the magnetic order that is given, and can change much with that order.", "The remaining notes are on the crystal's structure and ground state.", "r²SCAN can give a metal moments that are too large, or that the real one lacks, and can choose the wrong order."], "caution": "Some of these results are doubtful; see the notes after them.", "structure": {"cell": {"a": 8.231, "b": 3.627, "c": 9.086, "beta": 112.68}, "sites": [["K", "2e", 0.2263, 0.25, 0.2437], ["Fe", "2e", 0.0846, 0.25, 0.5999], ["Cr", "2e", 0.6698, 0.25, 0.1478], ["S", "2e", 0.1293, 0.25, 0.8596], ["S", "2e", 0.5288, 0.25, 0.8649], ["S", "2e", 0.7663, 0.25, 0.4473]], "relaxed_in": "r²SCAN", "starting_structure": "a calculated one from the Alexandria database"}, "values": {"plasma_frequency_eV": 0.43, "rms_fermi_velocity_1e5_m_per_s": 1.04, "resistivity_times_mean_free_path_1e-16_ohm_m2": 310, "lowest_plasma_frequency_eV": 0.26, "highest_plasma_frequency_eV": 0.59, "resistivity_times_mean_free_path_along_best_axis_1e-16_ohm_m2": 185, "resistivity_times_mean_free_path_along_worst_axis_1e-16_ohm_m2": 656, "spin_polarisation_of_current_percent": -100}, "ground_state": {"method": "r²SCAN", "program": "dft", "energy_above_hull_meV_per_atom": 12, "magnetic_order": "ferrimagnetic", "kind_of_order_is_decided_in_this_method": false}, "notes_on_the_results": {"notes": ["The plasma frequency is 0.59 eV along b, 0.39 at 8° from [101] and 0.26 at 14° from [10−1], with a root mean square of 0.43.", "The resistivity times λ is 185 × 10⁻¹⁶ Ω m² along b, 363 at 7° from [101] and 656 at 13° from [10−1], with a harmonic mean of 310.", "The mean plasma frequency is 0.01 eV for the majority spin and 0.43 eV for the minority spin, which add in squares. In these sums the two spins have 0.00 and 0.14 states per eV and atom. With one relaxation time, the current's spin polarisation is 100%, in favour of the minority spin.", "In this method it has few carriers, whose number rests on a slight overlap of the bands, so these figures are only rough.", "The remaining notes are on the crystal's structure and ground state.", "The magnetic order is undecided, since the lowest states are too close to rank with confidence.", "The ground state's bands, in r²SCAN, touch or overlap only slightly, and that functional can close a real gap."]}, "run_times": {"this_property": ["r²SCAN single point with band energies, 17 runs (12 atoms, 350 k-points, spin-polarised): from 28 s (bands at 84 k-points) to 93 s (bands at 567 k-points) on 16 vCPUs, summing to 18 min.", "BoltzTraP2, band interpolation and Boltzmann transport, 4 runs (12 atoms, 4 bands): from 2 s (84 irreducible k-points) to 13 s (1,700 irreducible k-points) on 4 vCPUs (AMD EPYC), summing to 20 s.", "BoltzTraP2, band interpolation and Boltzmann transport (12 atoms, 4 bands, 4,617 irreducible k-points): 44 s on 32 vCPUs (Intel Xeon).", "Together these used 5.2 vCPU-hours."]}}